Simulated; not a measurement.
{"formula": "YAsO4", "space_group": "I4_1/amd", "property": "the band gap in LAK, TASK, mTASK or HLE17, semilocal stand-ins for a hybrid", "method": {"name": "a meta-GGA made for gaps, starting from the crystal as relaxed in r²SCAN", "program": "VASP 6.6.1", "settings": {"functional": "HLE17"}, "run_in": "HLE17", "in_general": "Each meta-GGA is self-consistent on the ground state's structure and magnetic order, without spin–orbit coupling. Against measured gaps, our mean signed errors for s–p semiconductors and for insulators over 4.5 eV were: TASK +0.1 and −0.5 eV, mTASK +0.4 and +0.5, LAK −0.2 and −2.4, HLE17 −0.3 and −1.7, and r²SCAN −0.6 and −2.5. All were low for oxides with empty d shells, and TASK averaged −0.7 in oxides and fluorides. VASP gives the levels, and our own scripts find the band edges. Any check in GPAW calls Libxc through a wrapper of our own for LAK and HLE17, and makes some of its PAW files afresh.", "caveats": ["HLE17's authors scaled its exchange and correlation empirically, partly to match semiconductors' measured band gaps, and this crystal may have been among those used."]}, "structure": {"origin_choice": 2, "cell": {"a": 7.067, "c": 6.297}, "sites": [["Y", "4a", 0, 0.75, 0.125], ["As", "4b", 0, 0.25, 0.375], ["O", "16h", 0, 0.0686, 0.2008]], "relaxed_in": "r²SCAN", "starting_structure": "a calculated one from the Materials Project"}, "values": {"band_gap_in_HLE17_in_eV": 4.63, "excess_of_the_least_direct_gap_over_the_band_gap_in_HLE17_in_eV": 0}, "notes_on_the_results": {"notes": ["Band gap in HLE17, by VASP, on the structure that r²SCAN gave: 4.63 eV, direct, at Γ.", "Band gap in r²SCAN itself, by our DFT code in the ground state: 4.87 eV, direct, at Γ."]}, "run_times": {"this_calculation": ["VASP, HLE17 ground state and band-edge search (12 atoms, 4×4×4 k-mesh): 2.5 min on 16 vCPUs (Intel Xeon)."]}}